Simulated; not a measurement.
{"formula": "Pb7Cl2F12", "space_group": "P-6", "property": "band gap", "method": {"name": "HSE06, without phonons or spin–orbit coupling, but for the values that name the coupling", "program": "dft", "known_error": "In our tests on ten halides of Tl or Pb, HSE06 without spin–orbit coupling missed the measured gap by 0.3 eV on average, either way."}, "notes": ["The change that spin–orbit coupling makes to the gap is from HSE06 made self-consistent with it.", "In our tests on five halides of Tl or Pb, HSE06's gap with the coupling was 0.4 to 1.0 eV narrower than the measured one."], "values": {"band_gap_eV": 5.39, "gap_type": "indirect", "valence_top_at": "A", "conduction_bottom_at": "M", "least_direct_gap_eV": 5.42, "least_direct_gap_at": "A", "band_gap_with_spin_orbit_eV": 4.97, "least_direct_gap_with_spin_orbit_eV": 5.01}, "structure": {"cell": {"a": 10.253, "c": 3.972}, "sites": [["Pb", "1a", 0, 0, 0], ["Pb", "3j", 0.4147, 0.1069, 0], ["Pb", "3k", 0.1132, 0.7143, 0.5], ["Cl", "1c", "1/3", "2/3", 0], ["Cl", "1f", "2/3", "1/3", 0.5], ["F", "3j", 0.1135, 0.278, 0], ["F", "3j", 0.432, 0.3836, 0], ["F", "3k", 0.0374, 0.4254, 0.5], ["F", "3k", 0.2073, 0.1302, 0.5]], "relaxed_in": "r²SCAN", "starting_structure": "a measured one from the Crystallography Open Database"}, "ground_state": {"method": "r²SCAN", "program": "dft", "energy_above_hull_meV_per_atom": 0, "band_gap_eV": 4.68, "band_gap_with_spin_orbit_eV": 4.23, "magnetic_order": "none"}, "run_times": {"this_property": ["HSE06 single point with band energies, 2 runs (21 atoms, 20 k-points): 39 s (bands at 2 k-points) and 68 s (bands at 5 k-points) on 16 vCPUs (AMD EPYC).", "HSE06+SOC single point with band energies (21 atoms, 20 k-points, bands at 2 k-points): 3.4 min on 32 vCPUs (AMD EPYC).", "Together these used 2.3 vCPU-hours."]}}